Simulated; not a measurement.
{"formula": "CaLa7", "space_group": "Fm-3m", "property": "relaxed structure and formation energy", "method": {"name": "r²SCAN", "program": "dft", "known_error": "On alloys and other crystals with few anions or none in our tests, it missed measured formation enthalpies by 0.05 eV per atom and volumes by 1.5% on average. Its competing phases and elements may have used any of our builds. Put on one zero, their energies agreed within 0.13 meV per atom in nine of ten, but about one magnetic run in fifty ended in another state."}, "notes": ["A learned potential took the relaxation's first steps, and DFT finished it. No distortion of lower symmetry was looked for, except any that an order of spins or orbitals brings, so the crystal may be unstable against one.", "The hull is built from a list of measured and predicted phases of these elements, in the same method. Most of those were relaxed by a learned potential and then loosely by DFT, which in a few left the potential's cell as it was.", "The states at the Fermi level are averaged over about 0.1 eV.", "A label such as La1 counts that element's sites, in the structure's order.", "The formation energy is relative to fcc Ca and double hcp La.", "Our list of phases has no other structure of this formula, so none was compared."], "structure": {"cell": {"a": 10.625}, "sites": [["Ca", "4a", 0, 0, 0], ["La", "4b", 0.5, 0.5, 0.5], ["La", "24d", 0, 0.25, 0.25]], "relaxed_in": "r²SCAN", "before_relaxation": {"source": "a calculated one from the Alexandria database", "space_group": "Fm-3m", "cell": {"a": 10.597}, "sites": [["Ca", "4a", 0, 0, 0], ["La", "4b", 0.5, 0.5, 0.5], ["La", "24d", 0, 0.25, 0.25]]}}, "values": {"formation_energy_eV_per_atom": 0.025, "energy_above_hull_meV_per_atom": 25, "cohesive_energy_eV_per_atom": 3.67, "band_gap_eV": 0.0, "states_at_fermi_level_per_eV_per_atom": 1.03, "unenhanced_sommerfeld_coefficient_mJ_per_K2_per_mol_of_atoms": 2.42, "density_g_per_cm3": 5.61, "volume_Å3_per_atom": 37.49, "magnetic_order": "none", "dimensions_of_bonding": 3, "is_polar": false, "nearest_neighbours_Å": {"Ca–La": 3.76, "La–La": 3.76}, "neighbours": {"Ca": "12 La at 3.76 Å [cuboctahedron]", "La1": "12 La at 3.76 Å [cuboctahedron]", "La2": "2 Ca at 3.76 Å and 10 La at 3.76 Å [cuboctahedron]"}, "lowest_mixture_of_other_formulas": [{"formula": "La", "share_of_atoms": 0.875}, {"formula": "Ca", "share_of_atoms": 0.125}], "energy_above_that_mixture_meV_per_atom": 25}, "notes_on_the_results": {"notes": ["The relaxed crystal is itself among the listed phases, one from Alexandria.", "No lower state came from starting with parallel or opposed spins."]}, "run_times": {"relaxation_and_ground_state": ["The learned potential PET-MAD, first guess at the structure, which DFT may not use (8 atoms): 9 s on 4 vCPUs (AMD EPYC).", "r²SCAN single point, 11 runs: from 7 s (8 atoms, 5×5×5 k-mesh, light settings) to 70 s (16 atoms, 64 k-points, spin-polarised, light settings) on 4 vCPUs (AMD EPYC), summing to 3.2 min.", "r²SCAN relaxation (8 atoms, 5×5×5 k-mesh, 5 steps): 13 s on 4 vCPUs (AMD EPYC).", "r²SCAN relaxation (8 atoms, 7×7×7 k-mesh, 4 steps): 7 s on 16 vCPUs (AMD EPYC).", "r²SCAN single point with band energies (8 atoms, 6×6×6 k-mesh, bands at 47 k-points): 25 s on 4 vCPUs (AMD EPYC).", "Together these used 18 vCPU-minutes."]}}